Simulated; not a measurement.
{"formula": "Ce(CO3)2", "space_group": "I-42d", "property": "relaxed structure and formation energy", "method": {"name": "r²SCAN", "program": "dft", "known_error": "On oxides and halides in our tests, it missed measured formation enthalpies by 0.07 eV per atom and volumes by 1% on average. Its competing phases and elements may have used any of our builds. Put on one zero, their energies agreed within 0.13 meV per atom in nine of ten, but about one magnetic run in fifty ended in another state."}, "notes": ["A learned potential took the relaxation's first steps, and DFT finished it. No distortion of lower symmetry was looked for, except any that an order of spins or orbitals brings, so the crystal may be unstable against one.", "The hull is built from a list of measured and predicted phases of these elements, in the same method. Most of those were relaxed by a learned potential and then loosely by DFT, which in a few left the potential's cell as it was.", "A label such as O1 counts that element's sites, in the structure's order.", "The formation energy is relative to fcc Ce, graphite and O₂ molecules.", "Our list of phases has no other structure of this formula, so none was compared.", "The gap in r²SCAN is typically 20 to 30% too narrow, by our tests."], "values": {"formation_energy_eV_per_atom": -2.151, "energy_above_hull_meV_per_atom": 0, "cohesive_energy_eV_per_atom": 6.18, "band_gap_eV": 1.39, "gap_is_direct": false, "least_direct_gap_eV": 1.4, "density_g_per_cm3": 4.13, "volume_Å3_per_atom": 11.62, "magnetic_order": "none", "dimensions_of_bonding": 3, "is_polar": false, "nearest_neighbours_Å": {"C–O": 1.27, "Ce–O": 2.28}, "neighbours": {"Ce": "8 O (4 at 2.28 and 4 at 2.49 Å) [CeO₈ triangular dodecahedron; 4 more O at 3.35 Å]", "C": "3 O (2 at 1.27 and 1 at 1.29 Å)", "O1": "1 C at 1.29 Å and 2 Ce at 2.49 Å", "O2": "1 C at 1.27 Å and 1 Ce at 2.28 Å"}, "lowest_mixture_of_other_formulas": [{"formula": "CO2", "space_group": "Pa-3", "share_of_atoms": 0.667, "formation_energy_eV_per_atom": -1.365, "structure_is_from": "the Materials Project"}, {"formula": "CeO2", "space_group": "Fm-3m", "share_of_atoms": 0.333, "formation_energy_eV_per_atom": -3.718, "structure_is_from": "the Materials Project"}], "energy_above_that_mixture_meV_per_atom": -1}, "structure": {"cell": {"a": 7.997, "c": 6.542}, "sites": [["Ce", "4a", 0, 0, 0], ["C", "8d", 0.317, 0.25, 0.125], ["O", "8d", 0.1554, 0.25, 0.125], ["O", "16e", 0.1051, 0.1378, 0.7238]], "relaxed_in": "r²SCAN", "before_relaxation": {"source": "a calculated one from the Alexandria database", "space_group": "I-42d", "cell": {"a": 8.047, "c": 6.668}, "sites": [["Ce", "4a", 0, 0, 0], ["C", "8d", 0.3184, 0.25, 0.125], ["O", "8d", 0.1563, 0.25, 0.125], ["O", "16e", 0.1032, 0.1408, 0.7283]]}}, "notes_on_the_results": {"notes": ["Through its 8 O, Ce shares corners with 4 Ce and 8 C. Through its 3 O, C shares corners with 4 Ce.", "The relaxed crystal is itself among the listed phases, one from Alexandria.", "No moments survive from a start with parallel spins.", "The band gap is indirect, from the zone-boundary point k = (1, 0, 0) to a point near k = (0.79, 0.21, 0.29). The least direct gap lies at the zone-boundary point k = (1, 0, 0). Here k is in the reciprocal axes of the conventional cell."]}, "run_times": {"relaxation_and_ground_state": ["The learned potential PET-MAD, first guess at the structure, which DFT may not use (18 atoms): 30 s on 4 vCPUs (AMD EPYC).", "r²SCAN single point, 2 runs (18 atoms): 9 s (45 k-points, spin-polarised) and 18 s (192 k-points) on 4 vCPUs (AMD EPYC).", "r²SCAN relaxation (18 atoms, 45 k-points, 7 steps): 16 s on 4 vCPUs (AMD EPYC).", "r²SCAN single point with band energies, 2 runs (18 atoms, 45 k-points): 16 s (bands at 36 k-points) and 16 s (bands at 29 k-points) on 4 vCPUs.", "Together these used 7.0 vCPU-minutes."]}}